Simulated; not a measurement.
{"formula": "La2NiRuO6", "space_group": "P2_1/c", "property": "phonon spectrum", "method": {"name": "harmonic phonons by finite displacements in r²SCAN+U", "program": "The DFT code for the forces and phonopy 4.13 for the dynamical matrices, with our own scripts for the force constants, their interpolation and the sums", "known_error": "In our tests of r²SCAN on magnetic insulators, mostly with a U, the highest optical frequency at Γ, without any longitudinal shift, was typically 1% from the measured one and at worst 35% (17 crystals), and the entropy, which lacks the spins' part, up to 22% too low (4). Those tests had phonopy's usual interpolation, and not this one, which hasn't been tested against measurement. It's least sure for the softest sound waves, which it can make too stiff or too soft, and so for the displacements, above all in layers, chains or molecules."}, "notes": ["The force constants are from frozen waves at 8 distinct wavevectors, on a superlattice that is at least 11 Å across.", "The k-mesh stands for a supercell 39 Å across, and not the 48 or more that we aim at in a metal, to keep within our limits on one calculation's memory and time.", "The sums over the modes are given whether or not the crystal survives to each temperature, and leave out anharmonicity, thermal expansion and the spins' part.", "The forces are those of its calculated ferrimagnetic order at 0 K.", "An instability between the calculated wavevectors could be missed, as could a weak one to a uniform strain.", "The Debye temperature is that of a Debye spectrum with the same mean frequency, and can lie far from the usual one, which rests on the sound waves.", "Wavevectors q are in the reciprocal axes of the conventional cell.", "The remaining notes are on the crystal's structure and ground state.", "r²SCAN+U can choose the wrong magnetic order, or give one to a crystal that really has none."], "caution": "Some of these results are doubtful; see the notes after them.", "values": {"has_imaginary_modes": false, "highest_frequency_cm-1": 668, "optical_frequencies_at_gamma_cm-1": [83, 91, 91, 116, 122, 135, 137, 139, 148, 151, 151, 154, 154, 156, 183, 187, 197, 201, 226, 229, 233, 243, 243, 248, 255, 274, 285, 295, 299, 307, 314, 318, 319, 323, 325, 356, 365, 378, 381, 386, 400, 402, 424, 430, 442, 443, 448, 472, 511, 515, 533, 535, 541, 559, 587, 626, 668], "frequencies_at_zone_boundary_cm-1": {"q = (0, 0, 1/2)": [56, 56, 64, 64, 108, 108, 112, 112, 125, 125, 132, 132, 148, 148, 154, 154, 188, 188, 203, 203, 210, 210, 224, 224, 246, 246, 252, 252, 275, 275, 299, 299, 312, 312, 321, 321, 328, 328, 371, 371, 378, 378, 398, 398, 432, 432, 438, 438, 450, 450, 493, 493, 513, 513, 538, 538, 598, 598, 657, 657], "q = (1/2, 1/2, 1/2)": [64, 64, 75, 75, 94, 94, 109, 109, 117, 117, 137, 137, 149, 149, 158, 158, 186, 186, 187, 187, 220, 220, 228, 228, 236, 236, 254, 254, 274, 274, 305, 305, 320, 320, 321, 321, 332, 332, 335, 335, 382, 382, 401, 401, 413, 413, 447, 447, 473, 473, 524, 524, 534, 534, 556, 556, 579, 579, 626, 626], "q = (1/2, 0, 1/2)": [66, 66, 80, 80, 90, 90, 108, 108, 119, 119, 135, 135, 151, 151, 179, 179, 184, 184, 194, 194, 209, 209, 220, 220, 225, 225, 251, 251, 283, 283, 289, 289, 305, 305, 324, 324, 338, 338, 356, 356, 374, 374, 388, 388, 442, 442, 450, 450, 470, 470, 490, 490, 504, 504, 542, 542, 618, 618, 653, 653], "q = (1/2, 1/2, 0)": [67, 67, 74, 74, 97, 97, 100, 100, 118, 118, 125, 125, 162, 162, 168, 168, 193, 193, 197, 197, 206, 206, 232, 232, 236, 236, 243, 243, 283, 283, 290, 290, 320, 320, 321, 321, 329, 329, 346, 346, 383, 383, 393, 393, 442, 442, 447, 447, 462, 462, 488, 488, 535, 535, 546, 546, 614, 614, 625, 625], "q = (0, 1/2, 1/2)": [69, 69, 78, 78, 92, 92, 93, 93, 123, 123, 123, 123, 176, 176, 188, 188, 189, 189, 200, 200, 204, 204, 220, 220, 228, 228, 252, 252, 282, 282, 303, 303, 304, 304, 332, 332, 334, 334, 363, 363, 373, 373, 391, 391, 449, 449, 450, 450, 476, 476, 484, 484, 491, 491, 501, 501, 622, 622, 656, 656], "q = (0, 1/2, 0)": [73, 73, 80, 80, 91, 91, 101, 101, 119, 119, 126, 126, 149, 149, 183, 183, 189, 189, 203, 203, 205, 205, 226, 226, 232, 232, 260, 260, 280, 280, 299, 299, 309, 309, 319, 319, 338, 338, 365, 365, 388, 388, 393, 393, 421, 421, 444, 444, 470, 470, 482, 482, 502, 502, 541, 541, 605, 605, 648, 648], "q = (1/2, 0, 0)": [78, 84, 89, 92, 92, 94, 100, 106, 110, 114, 118, 123, 166, 178, 179, 183, 186, 188, 193, 203, 204, 205, 213, 216, 218, 225, 250, 254, 272, 274, 287, 293, 303, 312, 326, 327, 329, 330, 337, 358, 372, 388, 388, 392, 450, 452, 456, 458, 476, 478, 482, 491, 496, 503, 512, 515, 629, 633, 658, 659]}, "dispersion_cm-1": {"(ζ, 0, 0)": {"ζ = 0": [0, 0, 0, 83, 91, 91, 116, 122, 135, 137, 139, 148, 151, 151, 154, 154, 156, 183, 187, 197, 201, 226, 229, 233, 243, 243, 248, 255, 274, 285, 295, 299, 307, 314, 318, 319, 323, 325, 356, 365, 378, 381, 386, 400, 402, 424, 430, 442, 443, 448, 472, 511, 515, 533, 535, 541, 559, 587, 626, 668], "ζ = 1/4*": [48, 53, 75, 90, 94, 94, 110, 115, 121, 123, 128, 136, 160, 161, 164, 172, 172, 185, 188, 195, 205, 214, 223, 233, 238, 243, 246, 257, 276, 278, 288, 295, 311, 312, 316, 324, 328, 335, 345, 365, 376, 380, 396, 397, 424, 433, 450, 451, 458, 463, 475, 503, 507, 514, 532, 538, 581, 617, 647, 666], "ζ = 1/2": [78, 84, 89, 92, 92, 94, 100, 106, 110, 114, 118, 123, 166, 178, 179, 183, 186, 188, 193, 203, 204, 205, 213, 216, 218, 225, 250, 254, 272, 274, 287, 293, 303, 312, 326, 327, 329, 330, 337, 358, 372, 388, 388, 392, 450, 452, 456, 458, 476, 478, 482, 491, 496, 503, 512, 515, 629, 633, 658, 659]}, "(0, ζ, 0)": {"ζ = 0": [0, 0, 0, 83, 91, 91, 116, 122, 135, 137, 139, 148, 151, 151, 154, 154, 156, 183, 187, 197, 201, 226, 229, 233, 243, 243, 248, 255, 274, 285, 295, 299, 307, 314, 318, 319, 323, 325, 356, 365, 378, 381, 386, 400, 402, 424, 430, 442, 443, 448, 472, 511, 515, 533, 535, 541, 559, 587, 626, 668], "ζ = 1/4*": [37, 47, 63, 85, 89, 98, 111, 111, 125, 128, 133, 134, 148, 158, 160, 169, 175, 180, 201, 201, 205, 213, 226, 239, 239, 241, 253, 259, 276, 291, 292, 303, 306, 310, 311, 321, 327, 347, 368, 371, 375, 385, 389, 398, 399, 435, 435, 440, 448, 457, 470, 500, 522, 523, 538, 546, 554, 609, 632, 664], "ζ = 1/2": [73, 73, 80, 80, 91, 91, 101, 101, 119, 119, 126, 126, 149, 149, 183, 183, 189, 189, 203, 203, 205, 205, 226, 226, 232, 232, 260, 260, 280, 280, 299, 299, 309, 309, 319, 319, 338, 338, 365, 365, 388, 388, 393, 393, 421, 421, 444, 444, 470, 470, 482, 482, 502, 502, 541, 541, 605, 605, 648, 648]}, "(0, 0, ζ)": {"ζ = 0": [0, 0, 0, 83, 91, 91, 116, 122, 135, 137, 139, 148, 151, 151, 154, 154, 156, 183, 187, 197, 201, 226, 229, 233, 243, 243, 248, 255, 274, 285, 295, 299, 307, 314, 318, 319, 323, 325, 356, 365, 378, 381, 386, 400, 402, 424, 430, 442, 443, 448, 472, 511, 515, 533, 535, 541, 559, 587, 626, 668], "ζ = 1/4*": [28, 34, 60, 77, 85, 96, 117, 121, 130, 133, 135, 142, 150, 151, 155, 155, 174, 188, 194, 198, 205, 219, 222, 233, 244, 246, 247, 259, 275, 281, 296, 298, 310, 314, 318, 320, 325, 329, 362, 368, 380, 380, 399, 400, 406, 426, 434, 439, 448, 459, 466, 512, 514, 526, 539, 540, 557, 604, 640, 666], "ζ = 1/2": [56, 56, 64, 64, 108, 108, 112, 112, 125, 125, 132, 132, 148, 148, 154, 154, 188, 188, 203, 203, 210, 210, 224, 224, 246, 246, 252, 252, 275, 275, 299, 299, 312, 312, 321, 321, 328, 328, 371, 371, 378, 378, 398, 398, 432, 432, 438, 438, 450, 450, 493, 493, 513, 513, 538, 538, 598, 598, 657, 657]}}, "density_of_states": {"bin_width_cm-1": 40, "percent_of_modes": [0, 5, 10, 8, 10, 10, 6, 9, 7, 8, 4, 7, 5, 4, 1, 3, 2]}, "mean_frequency_cm-1": 301, "mean_frequency_by_element_cm-1": {"La": 125, "Ni": 222, "Ru": 250, "O": 381}, "debye_temperature_of_the_mean_frequency_K": 577, "widest_gap_cm-1": 11, "branch_groups": [{"branches": 28, "range_cm-1": [0, 261], "kinetic_energy_percent": {"La": 41, "O": 25, "Ni": 19, "Ru": 14}}, {"branches": 32, "range_cm-1": [272, 668], "kinetic_energy_percent": {"O": 90}}], "zero_point_energy_meV_per_atom": 56.0, "vibrational_free_energy_meV_per_atom": {"50 K": 56, "100 K": 54, "200 K": 43, "298 K": 24, "600 K": -73, "1000 K": -258}, "vibrational_entropy_J_per_K_mol_atoms": {"50 K": 1.6, "100 K": 5.8, "200 K": 14.9, "298 K": 22.4, "600 K": 38.0, "1000 K": 50.3}, "isochoric_heat_capacity_J_per_K_mol_atoms": {"50 K": 3.5, "100 K": 9.2, "200 K": 16.9, "298 K": 20.5, "600 K": 23.6, "1000 K": 24.5}, "isochoric_specific_heat_at_298_K_J_per_g_K": 0.383, "mean_on_site_force_constant_N_per_m": {"La": 164, "Ni": 187, "Ru": 482, "O": 155}, "rms_displacement_along_one_axis_at_298_K_Å": {"La": 0.077, "Ni": 0.067, "Ru": 0.058, "O": 0.087}, "rms_displacement_along_one_axis_at_0_K_Å": {"La": 0.034, "Ni": 0.038, "Ru": 0.03, "O": 0.058}, "rms_displacement_by_axis_at_298_K_Å": {"La": {"a": 0.077, "b": 0.08, "c": 0.075}, "Ni": {"a": 0.067, "b": 0.069, "c": 0.067}, "Ru": {"a": 0.057, "b": 0.06, "c": 0.057}, "O": {"a": 0.083, "b": 0.091, "c": 0.085}}}, "structure": {"cell": {"a": 5.594, "b": 5.587, "c": 9.653, "beta": 125.23}, "sites": [["La", "4e", 0.2595, 0.0514, 0.7511], ["Ni", "2a", 0, 0, 0], ["Ru", "2d", 0.5, 0, 0.5], ["O", "4e", 0.1688, 0.0083, 0.2534], ["O", "4e", 0.2498, 0.6993, 0.0412], ["O", "4e", 0.3441, 0.2113, 0.0482]], "relaxed_in": "r²SCAN+U (U = 2.4 eV on Ni)", "starting_structure": "a measured one from the Crystallography Open Database"}, "ground_state": {"method": "r²SCAN+U", "program": "dft", "energy_above_hull_meV_per_atom": 0, "magnetic_order": "ferrimagnetic"}, "notes_on_the_results": {"notes": ["For the interpolation, each force constant is shared among its pair's periodic images, with weights that fall as the seventh power of their distance, and the shares are then adjusted to meet Born and Huang's conditions of rotational invariance and zero stress. That leaves the modes at the superlattice's own wavevectors as they were calculated.", "With so small a gap the electrons are smeared by 0.15 eV, as a metal's are, which can put some of them across it.", "The band gap in r²SCAN+U is too small for Born charges, so the LO–TO splitting is left out near Γ, and the top of each band of modes may be too low. So may the highest frequency, and any gap between the bands may be too wide or not be real.", "The zone's boundary is listed only where a wave doubles the cell. The softest mode there has 64% of its kinetic energy on La, 15% on Ru and 14% on O, and moves the atoms mostly along a. La moves furthest.", "The dispersion's lines are in the reciprocal axes of the conventional cell, and run from Γ up to the wave that doubles the primitive cell. A point with * is interpolated, which is least sure for the lowest branches, and can make a real mode imaginary, or an imaginary one real. Without the LO–TO splitting, its longitudinal modes may be too low at ζ = 0, and any interpolated point is less sure.", "The remaining notes are on the crystal's structure and ground state.", "Against the structure on which the magnetic orders were first compared, the lowest one's relaxation shifts atoms by up to 0.05 Å.", "The crystal has moments on Ru, which has no U, and in our tests on such compounds so narrow a gap in r²SCAN+U was typically a seventh of HSE06's.", "The ground state leaves out spin–orbit coupling, which is strong on Ru, and can change or remove the moments, and with them the order and any gap."]}, "run_times": {"this_property": ["r²SCAN+U single point, 145 runs (spin-polarised): from 55 s (20 atoms, 192 k-points) to 6.0 min (40 atoms, 96 k-points) on 16 vCPUs, summing to 8.2 h.", "phonopy, phonon spectrum and thermal properties from given force constants (20 atoms): 2 s on 4 vCPUs (AMD EPYC).", "phonopy, phonon spectrum and thermal properties from given force constants (20 atoms): 3 s on 1 vCPU (Intel Xeon).", "phonopy, phonon density of states from given force constants (20 atoms): 1 s on 1 vCPU (Intel Xeon).", "phonopy, phonon dispersion from given force constants (20 atoms): 1 s on 1 vCPU (Intel Xeon).", "Together these used 131 vCPU-hours."]}}